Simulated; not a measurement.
{"material": "amorphous Ta₅₃Ti₃₆Ge₁₁ oxide", "family": "optical oxide films and glasses", "design": {"base": "Ta", "second": "Ti", "second_percent": 36, "third": "Ge", "third_percent": 11, "fourth": null, "fourth_percent": 0}, "nominal_atomic_percent": {"Ge": 3.37, "O": 69.37, "Ta": 16.23, "Ti": 11.03}, "method": "One cell of this glass, which learned potentials quenched from the melt and DFT then relaxed. One cell's values scatter about the glass's. Springs kept the hot anions from pairing. So fast a quench leaves more disorder than a real glass has, and the composition may really crystallise or unmix. VASP then calculated the cells in r²SCAN+rVV10 at one k-point, without spin. A cell counts as relaxed if no force is over 0.15 eV/Å. A learned potential proposes how the ions follow a strain or a field, and directions in which it slides are pinned. That can leave one cell's modulus a fifth too high. The moduli are Voigt's averages, an upper bound. Neighbours are counted within 1.32 times the cation's usual distance to its three nearest anions, and their means are over the cations. The mean bond length averages each kind of bond's median. The formation energy is from the elements' crystals and molecules, whose runs had their own cutoff and k-meshes, with no correction. The electrons' responses are plain r²SCAN's. The spectrum is of independent electrons on a finer mesh, with the empty bands raised by HSE06's shift. Tauc's line is fitted where α is 30,000 to 200,000 per cm, and no gap is given where it ends well below the cells' lowest transitions. The index is at 633 nm, from ε∞ in a finite field, with that spectrum's dispersion.", "check_against_measurements": {"summary": "Against measurements on dense films and bulk glasses of oxides and oxynitrides, this method's mean error, and its root-mean-square error in a change, were: density 1% low and 5% (45 cases); Young's modulus 18% low and 21% (29 cases); index 1% high and 3% (34 cases); dielectric constant κ 3% low and 37% (76 cases); Tauc gap 13% low and 23% (31 cases, and 1 with no value). Over amorphous materials of all sorts, they were 1% high and 2% for 50 bond lengths, and 1% high and 13% for 53 coordination numbers. No formation energy or thermal conductivity was compared.", "properties": {"density": {"bar": "met", "least_change_taken_as_resolved": "12%"}, "Young's modulus": {"bar": "missed, with an error in a change of 21% (23% among films), against a bar of 11% and 64% for predicting no change", "least_change_taken_as_resolved": "26%"}, "refractive index": {"bar": "missed, with an error in a change of 4.1% among films, against a bar of 3.5% and 19% for predicting no change", "least_change_taken_as_resolved": "7%"}, "dielectric constant κ": {"bar": "missed, with an error in a change of 37% (45% among films), against a bar of 15% and 90% for predicting no change", "least_change_taken_as_resolved": "57%"}, "Tauc gap": {"bar": "missed, with an error in a change of 23%, against a bar of 9% and 39% for predicting no change", "least_change_taken_as_resolved": "26%"}, "mean bond length": {"bar": "missed, with an error in a change of 2.7% among films, against a bar of 2% and 22% for predicting no change", "least_change_taken_as_resolved": "4%"}, "mean coordination number": {"bar": "missed, with an error in a change of 13% (15% among films), against a bar of 10% and 69% for predicting no change", "least_change_taken_as_resolved": "17%"}}}, "atoms_in_the_cell": {"Ge": 3, "O": 68, "Ta": 16, "Ti": 11}, "density_g_per_cm3": 6.202, "youngs_modulus_gpa": 79.394, "mean_coordination": 5.5, "mean_bond_length_angstrom": 1.935, "formation_energy_ev_per_atom": -2.981, "static_dielectric_constant": 21.513, "refractive_index": 2.181, "tauc_gap_ev": 4.431, "bulk_modulus_gpa": 67.247, "shear_modulus_gpa": 30.461, "electronic_dielectric_constant": 4.539, "hse06_gap_between_levels_at_gamma_ev": 4.285, "failures": [], "structure_from_the_learned_potential": {"cubic_cell_side_angstrom": 10.854, "positions_angstrom": {"Ge": [[2.727, 5.234, 4.772], [9.857, 8.02, 8.654], [7.495, 8.534, 4.536]], "O": [[6.259, 7.232, 4.252], [1.241, 2.546, 1.841], [2.965, 0.199, 2.414], [4.895, 1.776, 8.2], [3.678, 9.081, 0.468], [9.751, 5.806, 4.922], [5.354, 10.423, 1.969], [4.986, 6.658, 1.821], [6.312, 4.166, 7.982], [1.52, 1.14, 4.345], [5.553, 1.024, 10.698], [9.155, 8.195, 4.784], [7.655, 5.903, 1.977], [3.881, 6.548, 10.249], [4.188, 4.536, 5.469], [3.62, 6.688, 4.317], [2.895, 7.522, 6.623], [0.555, 9.103, 3.472], [4.947, 4.222, 10.833], [5.38, 3.98, 2.65], [3.04, 2.611, 6.918], [8.533, 0.306, 1.074], [7.613, 5.674, 10.254], [8.143, 2.157, 4.237], [2.831, 2.836, 9.651], [10.108, 3.743, 3.284], [7.552, 9.519, 3.12], [7.802, 1.864, 7.598], [9.907, 6.681, 9.863], [0.898, 6.127, 3.227], [4.687, 8.914, 7.331], [5.891, 2.682, 5.822], [0.36, 9.204, 8.813], [6.731, 10.366, 8.768], [0.547, 10.338, 0.352], [1.415, 5.2, 5.939], [4.142, 9.499, 4.62], [7.19, 4.494, 4.313], [10.137, 0.743, 6.173], [9.591, 7.579, 1.931], [3.927, 2.14, 1.307], [2.883, 0.212, 9.982], [6.862, 2.098, 2.118], [0.795, 1.753, 8.246], [9.684, 0.3, 3.503], [7.118, 2.809, 10.135], [2.665, 8.329, 8.941], [9.522, 3.365, 8.942], [2.099, 4.977, 0.825], [6.321, 0.633, 4.138], [2.33, 3.998, 3.551], [8.796, 5.45, 7.614], [0.661, 9.322, 5.915], [1.519, 5.378, 9.247], [5.679, 7.8, 9.268], [9.878, 3.487, 6.26], [2.458, 10.582, 7.355], [5.39, 6.669, 6.847], [9.036, 8.813, 10.342], [6.557, 9.055, 5.895], [6.835, 8.058, 0.626], [0.003, 7.145, 7.377], [9.404, 0.604, 9.168], [10.421, 5.059, 0.93], [4.249, 1.897, 3.905], [3.875, 5.071, 8.229], [8.323, 8.253, 7.86], [1.259, 7.696, 0.359]], "Ta": [[3.202, 4.569, 10.109], [7.916, 0.535, 2.866], [6.156, 5.686, 2.964], [0.739, 4.33, 2.251], [4.714, 3.579, 6.979], [8.38, 7.093, 0.467], [10.464, 5.446, 6.558], [7.908, 4.401, 8.921], [10.497, 7.53, 3.527], [4.618, 7.895, 5.54], [2.607, 1.38, 8.297], [4.01, 0.243, 0.728], [4.092, 7.112, 8.305], [0.202, 10.758, 4.728], [6.556, 1.381, 8.922], [9.79, 1.845, 7.751]], "Ti": [[9.682, 10.5, 10.686], [4.97, 7.718, 0.344], [8.912, 3.744, 4.6], [6.148, 2.676, 4.033], [1.784, 9.188, 10.42], [1.695, 8.919, 7.315], [0.696, 6.038, 10.66], [6.56, 8.818, 7.878], [5.661, 2.776, 0.826], [2.567, 1.997, 3.008], [4.644, 0.032, 3.593]]}}, "structure_relaxed_by_dft": {"cubic_cell_side_angstrom": 10.817, "positions_angstrom": {"Ge": [[2.715, 5.228, 4.719], [9.813, 8.014, 8.639], [7.512, 8.52, 4.536]], "O": [[6.27, 7.227, 4.242], [1.197, 2.524, 1.837], [2.946, 0.185, 2.393], [4.839, 1.759, 8.16], [3.643, 9.052, 0.457], [9.756, 5.832, 4.936], [5.336, 10.364, 1.947], [4.95, 6.642, 1.811], [6.254, 4.086, 8.013], [1.54, 1.124, 4.343], [5.515, 1.066, 10.655], [9.186, 8.251, 4.806], [7.58, 5.869, 1.982], [3.867, 6.522, 10.197], [4.193, 4.501, 5.391], [3.686, 6.639, 4.251], [2.906, 7.472, 6.556], [0.611, 9.114, 3.378], [4.926, 4.218, 10.775], [5.334, 3.95, 2.626], [3.009, 2.591, 6.83], [8.513, 0.35, 1.079], [7.583, 5.657, 10.219], [8.116, 2.126, 4.249], [2.819, 2.821, 9.595], [10.048, 3.749, 3.29], [7.543, 9.483, 3.099], [7.793, 1.941, 7.592], [9.847, 6.65, 9.829], [0.962, 6.094, 3.258], [4.665, 8.894, 7.298], [5.888, 2.635, 5.83], [0.366, 9.185, 8.772], [6.709, 10.386, 8.739], [0.561, 10.339, 0.333], [1.44, 5.172, 5.932], [4.097, 9.464, 4.612], [7.145, 4.465, 4.308], [10.138, 0.689, 6.188], [9.549, 7.521, 2.014], [3.89, 2.137, 1.302], [2.897, 0.183, 9.904], [6.806, 2.074, 2.148], [0.809, 1.751, 8.238], [9.673, 0.302, 3.507], [7.133, 2.81, 10.161], [2.646, 8.284, 8.881], [9.548, 3.389, 8.933], [2.07, 4.938, 0.815], [6.294, 0.611, 4.144], [2.316, 3.954, 3.53], [8.728, 5.425, 7.556], [0.669, 9.162, 5.814], [1.484, 5.35, 9.193], [5.643, 7.818, 9.241], [9.86, 3.458, 6.247], [2.404, 10.537, 7.273], [5.407, 6.639, 6.817], [9.022, 8.782, 10.351], [6.537, 9.049, 5.876], [6.817, 8.03, 0.64], [0.007, 7.119, 7.379], [9.365, 0.596, 9.127], [10.343, 5.087, 0.964], [4.231, 1.875, 3.895], [3.833, 5.052, 8.169], [8.282, 8.253, 7.839], [1.242, 7.664, 0.344]], "Ta": [[3.177, 4.559, 10.06], [7.895, 0.541, 2.876], [6.083, 5.667, 2.983], [0.72, 4.32, 2.256], [4.675, 3.562, 6.937], [8.364, 7.05, 0.504], [10.454, 5.416, 6.566], [7.896, 4.373, 8.892], [10.532, 7.533, 3.57], [4.643, 7.866, 5.502], [2.621, 1.361, 8.24], [3.994, 0.242, 0.716], [4.085, 7.082, 8.257], [0.229, 10.692, 4.711], [6.521, 1.435, 8.902], [9.777, 1.849, 7.726]], "Ti": [[9.643, 10.488, 10.661], [4.952, 7.705, 0.344], [8.855, 3.715, 4.61], [6.08, 2.654, 4.037], [1.764, 9.166, 10.371], [1.69, 8.852, 7.256], [0.666, 6.015, 10.615], [6.528, 8.837, 7.856], [5.636, 2.804, 0.847], [2.541, 1.985, 2.978], [4.621, 0.016, 3.577]]}}, "run_times": ["melt and quench on the learned potential PET-MAD-S 1.6 (with VASP's single points, to correct its pressure), 6 runs (98 to 101 atoms): 6,969 to 10,234 s each on 4 vCPUs (AMD EPYC).", "r²SCAN+rVV10 relaxation in VASP, 6 runs (98 to 101 atoms): 642 to 6,403 s each on 16 vCPUs (AMD EPYC, Intel Xeon).", "r²SCAN response to a field in VASP, 4 runs (98 to 101 atoms): 1,176 to 2,462 s each on 16 vCPUs (AMD EPYC, Intel Xeon).", "r²SCAN response to a field in VASP (again, by damped steps, as the Born charges had missed their sum rule) (98 atoms): 3,397 s on 16 vCPUs (AMD EPYC).", "r²SCAN+rVV10 force constants in VASP, 4 runs (98 to 101 atoms): 1,155 to 1,377 s each on 16 vCPUs (AMD EPYC, Intel Xeon).", "r²SCAN+rVV10 elastic constants in VASP, 6 runs (98 to 101 atoms): 2,179 to 3,060 s each on 16 vCPUs (AMD EPYC, Intel Xeon).", "HSE06 levels in VASP, 4 runs (98 to 101 atoms): 198 to 370 s each on 16 vCPUs (AMD EPYC, Intel Xeon).", "r²SCAN optical spectrum in VASP, 4 runs (98 to 101 atoms): 624 to 917 s each on 16 vCPUs (AMD EPYC, Intel Xeon)."]}